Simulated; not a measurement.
{"fragment": "MoO(C6H6)", "formula": "MoC6H6O", "abbreviations": {"C6H6": "benzene, C6H6"}, "face": "Mo(321)", "about": "Part of a network of reactions for the thermal atomic layer deposition of Mo on itself. The slab was cut from the crystal at rev-vdW-DF2's lattice (a = 3.149 Å), and is 8.2 Å thick, with its lowest 45% of atoms held. It has narrow (110) terraces, between close-packed steps. In rev-vdW-DF2's tests of this slab with Cl, CO and an adatom, a finer k-mesh than the energies' moved an energy of adsorption by up to 0.02 eV (0.9%), a wider cell (where the site was the same) by 0.010 eV (0.5%), and more held layers by 0.007 eV (0.4%), where the percentages are of those energies' mean size.", "method": "Plane-wave PAW DFT. rev-vdW-DF2 made the structures and vibrations, from starts that learned potentials proposed, and r²SCAN+rVV10, optB88-vdW and RPBE are single points on those structures. optB88-vdW is close kin to rev-vdW-DF2, so their agreement shows little, and RPBE has no dispersion, so it binds large fragments too weakly. A star marks what is adsorbed. Each fragment is alone in its cell on a clean face, where a film that grows is crowded and rough. Energies are electronic, with no zero-point energy unless they say so. The slab is Mo66, with its lowest 30 atoms held, in a cell of 1.11 nm² by 25 Å, with a dipole correction. Its k-mesh is 2×2 shifted for structures and 3×3 for energies, which are extrapolated from a Gaussian smearing of 0.2 eV. Each energy had a search for lower electronic states. rev-vdW-DF2's also tested for a magnet, and the other methods have spin only where it found one. Free molecules and solids were relaxed in rev-vdW-DF2 too, in cells and meshes of their own, and each method has one cutoff for them and the slab. Atoms count as bonded within 1.22 times the sum of their covalent radii plus 0.1 Å, and hollows of different stacking aren't told apart. Wavenumbers are with the slab held still, so by the reduced mass the stretch of a bond to one of its atoms is too low, by up to about half where that atom is much the lighter.", "search": "The learned potential PET-MAD relaxed 112 starts, which were made by docking it at random sites. It then tried 96 changes to the lowest. Another learned potential relaxed 144 more starts. DFT relaxed 4 of the proposed structures.", "known_errors": ["Against 9 binding energies of H, O and small molecules on Ru, Rh and Ir, derived from measurements, the mean absolute error was 0.33 eV (29% of the mean size) in rev-vdW-DF2, 0.49 (43%) in r²SCAN+rVV10, 0.33 (29%) in optB88-vdW and 0.29 (25%) in RPBE. In rev-vdW-DF2, all of them were too strong. RPBE's error is mostly that of NH₃ and two alkanes, which it binds too weakly or not at all. In rev-vdW-DF2, 7 differences between them of over 0.2 eV (0.61 on average) were 25% off, and 100% had the right sign. So rev-vdW-DF2 missed our pass mark (0.2 eV and 25%, with differences under 50% off and 85% right in sign). Trends between faces are barely tested. No measured case had a halogen, a precursor or a large ligand, or was on Mo or a compound.", "In all 26 whole reactions that were checked against tabulated enthalpies (of metal halides, carbonyls and RuO₄), all four methods put the way from the gaseous precursor to the film too far uphill, by a mean 1.6 to 1.9 eV a molecule (47% to 57% of the mean size). Their spread doesn't show this error, and how it's shared among the steps is unknown.", "A random 75 early fragments were searched again, about three times as hard and from another seed. In rev-vdW-DF2 that found a state over 0.1 eV lower (3% of a mean formation energy) in 6 of them, by at most 0.8 eV. The larger ones among them had had about 50 to 65 starts on PET-MAD, where later ones have 112."], "first_starts_that_became_something_else_on_PET-MAD": {"MoHO(cyclo[CCHCHCHCHCH])*": 4, "Mo(cyclo[CHCHCHCHCHCHO])*": 3, "MoO(cyclo[CCHCHCHCHCH])* + H*": 1}, "formation_energy_eV": {"reaction": "Mo(solid) + 6 CH4(g) + H2O(g) → MoO(C6H6)* + 10 H2(g)", "rev-vdW-DF2": 2.22, "r²SCAN+rVV10": 2.67, "optB88-vdW": 2.28, "RPBE": 4.82, "range": "2.60 eV, 87% of their mean size (0.45 eV without RPBE)", "signs": "agree"}, "in_rev-vdW-DF2": {"bonded": "Mo to 6 Mo; C to 1 Mo (×2); C to 2 Mo (×4); O to 2 Mo", "bonds_to_the_slab_Å": {"Mo1–Mo(s)": [2.42, 2.59, 2.76, 2.87, 3.06, 3.08], "C2–Mo(s)": [2.19], "C4–Mo(s)": [2.44, 2.7], "C6–Mo(s)": [2.22], "C8–Mo(s)": [2.42, 2.45], "C10–Mo(s)": [2.38, 2.53], "C12–Mo(s)": [2.4, 2.48], "O14–Mo(s)": [2.03, 2.06]}, "own_bonds_Å": {"Mo1–C2": 2.57, "C2–C4": 1.48, "C4–C6": 1.44, "C6–C8": 1.44, "C8–C10": 1.48, "C2–C12": 1.48, "C10–C12": 1.49, "Mo1–O14": 2.07}, "bader_charge_e": -1.91, "bader_charges_e": {"Mo1": 0.43, "C2": -0.26, "C4": -0.21, "C6": -0.17, "C8": -0.25, "C10": -0.24, "C12": -0.23, "O14": -1.11}, "work_function_eV": {"clean": 4.45, "with_it": 3.97}, "d_band_centre_of_the_bonded_atoms_when_clean_eV": -0.18, "largest_move_of_a_slab_atom_Å": 0.18, "wavenumbers_cm-1": "103 120 138 158 179 199 266 273 307 311 347 432 485 487 532 539 576 684 748 773 799 816 847 858 897 939 987 1024 1068 1092 1215 1246 1279 1322 1335 1374 2651 2869 2967 3016 3028 3070", "poses_and_their_eV_above_it_on_the_structures_mesh": [["Mo to 6 Mo; C to 1 Mo (×2); C to 2 Mo (×4); O to 2 Mo", 0.0], ["Mo to 6 Mo; C to 1 Mo (×4); C to 2 Mo (×2); O to 2 Mo", 0.18], ["Mo to 6 Mo; C to 2 Mo (×3); C to 1 Mo (×3); O to 2 Mo", 0.38], ["Mo to 6 Mo; C to 1 Mo (×2); C to 2 Mo (×3); C to 3 Mo; O to 1 Mo", 0.55]], "structure_Å": "Mo1 0.00 0.00 0.73; C2 -0.10 2.40 1.63; H3 -0.23 1.53 2.32; C4 1.12 3.21 1.85; H5 2.01 2.64 2.20; C6 1.04 4.58 2.25; H7 1.89 5.05 2.75; C8 -0.17 5.34 2.02; H9 -0.25 6.28 2.59; C10 -1.41 4.64 1.63; H11 -2.33 4.96 2.14; C12 -1.33 3.18 1.37; H13 -2.26 2.64 1.56; O14 -1.47 -1.27 1.45; Mo(s) 1.14 -1.88 -1.39; Mo(s) -0.88 0.04 -1.52; Mo(s) 0.05 2.44 -0.56; Mo(s) 2.11 0.52 -0.69; Mo(s) -0.83 -2.67 0.08; Mo(s) -2.92 -0.79 0.12; Mo(s) 1.20 4.85 0.05; Mo(s) 3.09 2.88 0.04; Mo(s) -0.94 6.61 0.12; Mo(s) -1.83 4.31 -0.69"}, "notes_on_the_results": {"doubts": ["It has a ring that lies on the slab, and holds its Mo by only one carbon, so it's well on the way to splitting."]}, "run_times": ["a search for a fragment's poses with the learned potential PET-MAD (80 atoms): 883 s on 16 vCPUs (Intel Xeon).", "relaxations with a learned potential, and not DFT (80 atoms): 28 s on one shared H100.", "rev-vdW-DF2 relaxation of a slab, 5 runs (66 to 80 atoms): 29 to 387 s each on 16 vCPUs (AMD EPYC, Intel Xeon).", "rev-vdW-DF2 single point on a slab, with a search for lower electronic states, 3 runs (66 to 80 atoms): 16 to 1,223 s each on 16 vCPUs (AMD EPYC, Intel Xeon).", "r²SCAN+rVV10 single point on a slab, with a search for lower electronic states, 2 runs (66 to 80 atoms): 117 to 485 s each on 16 vCPUs (AMD EPYC, Intel Xeon).", "optB88-vdW single point on a slab, with a search for lower electronic states, 2 runs (66 to 80 atoms): 36 to 70 s each on 16 vCPUs (AMD EPYC).", "RPBE single point on a slab, with a search for lower electronic states, 2 runs (66 to 80 atoms): 34 to 49 s each on 16 vCPUs (AMD EPYC).", "rev-vdW-DF2 force constants of an adsorbate by finite differences in the DFT code, 3 runs (80 atoms): 472 to 934 s each on 16 vCPUs (AMD EPYC, Intel Xeon)."]}